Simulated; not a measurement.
{"formula": "TiMnRh6", "space_group": "P4/mmm", "property": "magnetic moments under pressure", "method": {"name": "r²SCAN, from cells of slightly less and more volume with the shape and atoms relaxed, at 0 K", "program": "dft", "known_error": "In our tests of r²SCAN on three strongly magnetic metals, the net moment's fall with pressure was within 12% of the measured one in two of them, but three times too small in YFe₂, and in 29 crystals whose d ln m/d ln V was 1 or more, another meta-GGA found no magnetic order in half, and typically differed by a factor of two in the rest."}, "notes": ["The remaining notes are on the crystal's structure and ground state.", "r²SCAN can give a metal moments that are too large, or that the real one lacks, and can choose the wrong order."], "values": {"log_moment_slope_with_log_volume": 0.66, "hydrostatic_bulk_modulus_GPa": 232}, "structure": {"cell": {"a": 5.392, "c": 3.816}, "sites": [["Ti", "1a", 0, 0, 0], ["Mn", "1c", 0.5, 0.5, 0], ["Rh", "2f", 0, 0.5, 0], ["Rh", "4k", 0.2502, 0.2502, 0.5]], "relaxed_in": "r²SCAN", "starting_structure": "a calculated one from the Alexandria database"}, "ground_state": {"method": "r²SCAN", "program": "dft", "energy_above_hull_meV_per_atom": 4, "magnetic_order": "antiferromagnetic"}, "notes_on_the_results": {"notes": ["With 2% less and more volume (steps of 0.02 in ln V), and the shape and atoms relaxed, in the same magnetic order, the pressure changes by +4.87 and −4.41 GPa, which is a bulk modulus of 232 GPa. Each 1% of volume changes a by 0.34% and c by 0.32%.", "The integral of the spin density's size, which is 0.59 μB per atom, changes by −1.35% when squeezed and by +1.27% when stretched, so d ln m/d ln V is 0.66."]}, "run_times": {"this_property": ["r²SCAN relaxation in a fixed cell, 5 runs (16 atoms, 400 k-points, spin-polarised): from 20 s (1 step) to 47 s (3 steps) on 16 vCPUs (AMD EPYC), summing to 2.6 min."]}}